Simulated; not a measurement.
{"formula": "Zn2HfO4", "space_group": "C2/m", "property": "effective masses", "method": {"name": "r²SCAN without spin–orbit coupling or phonons, as the bare bands' conductivity masses, averaged over each edge's carriers at 300 K", "program": "The DFT code and BoltzTraP2 26.3.1", "known_error": "In our tests against HSE06 with spin–orbit coupling, r²SCAN's mean masses were 8% off for the electrons of 12 semiconductors and 13% off for the holes of nine, which were mostly too light."}, "notes": ["A carrier's mass is the harmonic mean over directions.", "The distance to the next band is the least at one k-point, among the states within 0.1 eV of the edge.", "The remaining notes are on the crystal's structure and ground state.", "The gap in r²SCAN is typically 20 to 30% too narrow, by our tests."], "values": {"electron_mass_mₑ": 0.38, "electron_masses_by_direction_mₑ": {"at 23° from c": 0.33, "at 23° from the normal to the bc plane": 0.4, "along b": 0.41}, "electron_density_of_states_mass_mₑ": 0.37, "effective_density_of_conduction_states_at_300_K_per_cm3": 5.6e+18, "conduction_bottom_at": "Γ", "distance_to_the_next_conduction_band_eV": 1.52, "hole_mass_mₑ": 1.6, "hole_masses_by_direction_mₑ": {"at 30° from the normal to the ab plane": 1.2, "along b": 1.9, "at 30° from a": 2.0}, "hole_density_of_states_mass_mₑ": 1.5, "effective_density_of_valence_states_at_300_K_per_cm3": 4.7e+19, "valence_top_at": "Γ", "distance_to_the_next_valence_band_eV": 0.03}, "structure": {"cell": {"a": 11.036, "b": 3.248, "c": 5.208, "beta": 107.43}, "sites": [["Zn", "4i", 0.3345, 0, 0.4068], ["Hf", "2a", 0, 0, 0], ["O", "4i", 0.1448, 0, 0.3671], ["O", "4i", 0.4151, 0, 0.1344]], "relaxed_in": "r²SCAN", "starting_structure": "a calculated one from the Alexandria database"}, "ground_state": {"method": "r²SCAN", "program": "dft", "energy_above_hull_meV_per_atom": 68, "magnetic_order": "none"}, "run_times": {"this_property": ["r²SCAN single point with band energies, 5 runs (7 atoms, 120 k-points): from 8 s (bands at 320 k-points) to 12 s (bands at 283 k-points) on 4 vCPUs (AMD EPYC), summing to 50 s.", "BoltzTraP2, band interpolation and Boltzmann transport (7 atoms, 5 bands, 689 irreducible k-points): 18 s on 4 vCPUs (Intel Xeon).", "Together these used 4.5 vCPU-minutes."]}}